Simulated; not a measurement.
{"formula": "V2Co3Ni", "space_group": "Cmmm", "property": "altermagnetism and spin splitting", "method": {"name": "r²SCAN", "program": "dft", "known_error": "Its classing of a given order agreed with a second analysis for all 137 antiferromagnets in our tests, so it is as sure as the calculated order and structure."}, "notes": ["The remaining notes are on the crystal's structure and ground state.", "r²SCAN puts the magnetic metals Cr, Fe and Co too low in energy beside many of their compounds, so one that has been made can seem unstable, most of all where that element is among its competing phases.", "r²SCAN can give a metal moments that are too large, or that the real one lacks, and can choose the wrong order."], "structure": {"cell": {"a": 3.634, "b": 10.997, "c": 3.339}, "sites": [["V", "4i", 0, 0.3416, 0], ["Co", "2c", 0.5, 0, 0.5], ["Co", "4j", 0, 0.1649, 0.5], ["Ni", "2a", 0, 0, 0]], "relaxed_in": "r²SCAN", "starting_structure": "a calculated one from the Alexandria database"}, "values": {"is_altermagnet": false, "largest_spin_moment_within_a_sphere_μB": 1.23}, "ground_state": {"method": "r²SCAN", "program": "dft", "energy_above_hull_meV_per_atom": 89, "magnetic_order": "antiferromagnetic"}, "notes_on_the_results": {"notes": ["In the calculated order, spins are opposed in half of the Co1–Co2 pairs at 2.57 Å and in half of the Co2–Co2 pairs at 2.61 Å. An element's sites are numbered as they come in the structure. The real crystal's pattern can be another.", "It isn't an altermagnet, since a translation takes one spin's atoms to the other's, which makes the two spins' bands the same at every k-point. None of the orders that were searched is one."]}}